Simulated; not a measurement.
{"formula": "BaMgMnS3", "space_group": "Cmcm", "property": "magnetocrystalline anisotropy and orbital moments", "method": {"name": "r²SCAN with spin–orbit coupling, in the projected form, by second variation", "program": "dft", "known_error": "On insulators with first-row d³ or high-spin d⁵ ions in our tests, it missed the measured anisotropy by up to 0.35 meV per magnetic atom. On eight of those in the DFT code, second variation missed by up to 0.13 meV, which was half of that crystal's measured value, and gave the wrong sign for one with a tiny anisotropy. r²SCAN has no unique form for spins that can tilt. On 60 random magnets with small cells, in the DFT code but with older PAW data and coarser k-meshes, the spin–orbit part in its multicollinear form, which we trust less, differed from the projected form's by a median of 21%, and had the other sign for 6. In the projected form, second variation came within 10% of self-consistent runs for 56 of the 58 of those that had both."}, "notes": ["In the calculated order, spins are opposed in all of the Mn–Mn pairs at 4.04 Å and in none at 4.99 Å. The real crystal's pattern can be another.", "The anisotropy is for 0 K, and includes the dipolar energy. We haven't tested the orbital moments against measurements.", "An element's sites are numbered as they come in the structure.", "The remaining notes are on the crystal's structure and ground state.", "r²SCAN can choose the wrong magnetic order, or give one to a crystal that really has none."], "caution": "The crystal's structure or ground state is in some doubt; see the notes after the results.", "structure": {"cell": {"a": 4.037, "b": 13.673, "c": 9.859}, "sites": [["Ba", "4c", 0, 0.2517, 0.25], ["Mg", "4a", 0, 0, 0], ["Mn", "4c", 0, 0.5276, 0.25], ["S", "4c", 0, 0.9345, 0.25], ["S", "8f", 0, 0.3733, 0.5555]], "relaxed_in": "r²SCAN", "starting_structure": "a calculated one from the Open Quantum Materials Database"}, "values": {"anisotropy_constant_MJ_per_m3": 0.05, "anisotropy_energy_meV_per_magnetic_atom": 0.043, "easy_axis": "[0.19 1 0]", "hard_axis": "[1 −0.02 0]", "direction_is_clear_of_the_known_error": false, "orbital_moments_μB": {"spins along [0.19 1 0]": {"Mn": 0.007}, "spins along c": {"Mn": 0.006}}}, "ground_state": {"method": "r²SCAN", "program": "dft", "energy_above_hull_meV_per_atom": 51, "magnetic_order": "antiferromagnetic"}, "notes_on_the_results": {"notes": ["Spin–orbit coupling is added to the collinear state by second variation. In r²SCAN the spin moments within atomic spheres are Mn ±4.00, S2 ±0.06 μB. Without spin–orbit coupling, and on a rough k-mesh, the gap is about 2.2 eV.", "The easiest direction comes out as [0.19 1 0]. Spins along c cost 0.043 meV per magnetic atom more, and along [1 −0.02 0], the hardest, 0.071. The barrier between the first two is K = 0.050 MJ/m³. K is less than semilocal functionals usually miss by in an insulator, so which direction is easier isn't settled. The order has less symmetry than the crystal, and this is for the domain whose spins are reversed by the shortest step along [1 −1 0] and kept by that along [110].", "In meV per magnetic atom, the energy along c less that along [0.19 1 0] is made of +0.058 from spin–orbit coupling in second variation and −0.015 from the dipolar fields between the atoms (without a sample's shape). Half the change in each element's spin–orbit energy is Ba +0.020, Mg +0.000, Mn +0.021, S +0.016. That splits what two elements cause together equally between them, and would add up to the first part if second order were exact.", "Orbital moments are means over a site's atoms, projected on orthogonalised (Löwdin) atomic orbitals, in second variation, and positive where parallel to the atom's spin.", "The dipolar part is summed over the spin density of the run without spin–orbit coupling. It leaves out each atom's field on itself, taking an atom to be all the points that lie nearest to it. With touching spheres as the atoms, it would be −0.014 meV per magnetic atom, in place of −0.015.", "In its projected form, r²SCAN sees the spin density only along the direction that is being tested, so a tilt of the spins away from that direction has no exchange field.", "The finest k-mesh has 160 points, with a smearing of 0.05 eV. The directions are compared by their free energies at that smearing. The PAW data and the cutoff, of 528 eV, are the defaults of the DFT code.", "The remaining notes are on the crystal's structure and ground state.", "Without a U, the gap in r²SCAN of a compound with moments on an open d shell can be several times too narrow."]}, "run_times": {"this_property": ["r²SCAN single point (24 atoms, 20 k-points, spin-polarised): 24 s on 8 vCPUs (Intel Xeon).", "NumPy and SciPy, dipolar sum over the spin density: 20 s on 8 vCPUs (Intel Xeon).", "r²SCAN single point with force-theorem magnetic anisotropy, continued from the converged state, 2 runs (24 atoms, 20 k-points, spin-polarised): 81 s and 5.3 min (160-point k-mesh for the non-self-consistent bands) on 8 vCPUs (Intel Xeon).", "Together these used 59 vCPU-minutes."]}}